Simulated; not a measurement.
{"formula": "Ni3Si", "space_group": "Pm-3m", "property": "the elastic constants, and the bulk, shear and Young's moduli", "method": {"name": "small strains, starting from the crystal as relaxed in BLYP", "program": "our DFT code", "run_in": "BLYP", "as_run": ["Our DFT code strained the relaxed crystal, in BLYP."], "in_general": "The cell is strained slightly along each independent direction, its atoms are relaxed, and the elastic constants are read from the stresses, in the ground state's own method and magnetic order. The moduli are Hill's means for a dense polycrystal at 0 K. They say how a perfect crystal gives at first, and nothing of when it yields or breaks. Our DFT code, VASP or ABINIT gives the forces and stresses, and our own scripts fit the constants to them. Outside our DFT code they also relax the atoms, and they correct VASP's stress for its cutoff."}, "notes": ["Our DFT code strained the relaxed crystal, in BLYP."], "values": {"bulk_modulus_in_GPa": 180, "shear_modulus_in_GPa": 79, "Young's_modulus_in_GPa": 207}, "structure": {"cell": {"a": 3.563}, "sites": [["Ni", "3c", 0, 0.5, 0.5], ["Si", "1a", 0, 0, 0]], "relaxed_in": "BLYP", "starting_structure": "a calculated one from the Materials Project"}, "notes_on_the_results": {"notes": ["Elastic constants in GPa (atoms relaxed under strains of about 2%): C₁₁ = 260, C₁₂ = 140, C₄₄ = 95.0.", "A polycrystal, by Hill's mean: bulk modulus 180 GPa, shear modulus 79.0 GPa, Young's modulus 207 GPa, Poisson's ratio 0.31."]}, "run_times": {"this_calculation": ["Our DFT code, BLYP relaxation in a fixed cell for the elastic constants, 2 runs (4 atoms, 21×21×21 k-mesh, 1 step): 8 to 13 s each on 16 vCPUs (AMD EPYC)."]}}